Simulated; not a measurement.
{"subject": "Diffusion of one Al adatom on monolayer 1T-ZrS₂", "series": ["Adatoms on monolayer 1T-ZrS₂, in which the adatom changes", "Al adatoms on free-standing monolayers, in which the monolayer changes"], "substrate": "The cell has Zr₁₆S₃₂ and one adatom, in 14.71 × 14.71 Å at 60°, and is 18.4 Å high. The sheet is free-standing, with no atom held, and its unstrained r²SCAN+rVV10 lattice constant is 3.678 Å. The clean slab was relaxed in each semilocal method, also from one random shake, which found nothing lower by over 0.02 eV.", "method": {"r²SCAN+rVV10": "Plane-wave PAW in the DFT code, with a cutoff of 450 eV (the middle of a smooth one), 2 × 2 k-points centred on Γ, Gaussian smearing of 0.01 eV extrapolated to zero, and a dipole correction. Spin is collinear, with a free moment. Each site and saddle is converged to 0.03 eV/Å on DFT's own forces, and each saddle's DFT curvature along its path is negative or nearly zero, unless a doubt says otherwise. Forces had an SCF tolerance of 1e-6 eV an atom, which is looser than the default. Each energy had the default, and the program's search for lower electronic states.", "rev-vdW-DF2": "Converged in the same way at its own lattice constant (-0.4%), with a cutoff of 420 eV. Its points began at r²SCAN+rVV10's, and it had no search of its own for other sites or paths.", "PBEsol": "Converged in the same way at its own lattice constant (-1.2%), with a cutoff of 420 eV. Its points began at r²SCAN+rVV10's, and it had no search of its own for other sites or paths.", "HSE06+D3(BJ)": "Single points on r²SCAN+rVV10's structures, at 420 eV, with the search for lower electronic states. D3 has its published weights, under which its coefficients can jump along a path, so the barriers are HSE06's without it. Only each route's highest saddle was repeated.", "search": "The learned potential PET-MAD-S v1.6.0 and then PET-OMat-S v1.0.0, corrected to this case's 16 r²SCAN+rVV10 points, proposed the structures. From 8 unlike places it found 2 sites and traced 2 paths between sites. Exchange with the surface's atoms isn't covered. Every energy here is DFT's, but which sites a saddle joins, and the stability of each point in other directions, rest on that corrected potential.", "left_out": "The energies have no zero-point or thermal part, and no spin–orbit coupling. The cell is neutral, and the surface has no defects but those named."}, "known_errors": ["Against 87 measured barriers on flat faces, mostly of metals, r²SCAN+rVV10's median error is 26% (0.08 eV), more often too high than too low, which misses our mark of 20%. Between cases that share an adatom or a substrate and differ by over 0.1 eV, it has the right order in 169 of 186 pairs, with a mean error of 47% of the mean difference. The measurements have errors too, and those of different laboratories sometimes differ severalfold. Only 9 of them aren't on metals (Ge(001), Si(001), TiO2(110), graphene), and there the median error is 31% (0.09 eV), or 26% in PBEsol.", "Against 26 measured adsorption energies of metal atoms, nearly all on metals, r²SCAN+rVV10's median error is 26% (0.53 eV; always guessing the measured median gives 15%), and it binds too strongly in 21. That misses our mark of 10%.", "A harder search from other starts, begun on another potential, was made for 10 random cases of this sort. It changed 1 of 8 barriers by over 0.03 eV (+0.03 eV), and 1 more had a value in only one of the searches. Rearranged structures are only met by chance, and it met one over 0.1 eV below the usual search's lowest in none of those cases. In one its lowest site was 0.4 eV (15%) higher.", "In 5 random cases on sheets, a wider cell changed barriers by a mean of 0.01 eV (2% of their mean size) and at most 0.02 eV, and adsorption energies by a mean of 0.03 eV (1% of their mean size) and at most 0.08 eV. In 1 case the larger cell gave no barrier."], "meanings": "An adsorption energy is from the clean slab and the free atom, and is negative where the atom binds. A barrier for hopping is the highest saddle on the lowest route that was found from the adatom's lowest site to a copy of it, less that site's energy. A structure counts as rearranged, and not as a site, if an atom of the slab has left its place, or if the adatom lies over 2 Å below where it would touch the slab from above (by covalent radii).", "doubts": ["Some of these results are doubtful; see the notes after them."], "energies_eV": {"barrier for hopping, in the easiest direction": {"r²SCAN+rVV10": 0.22, "rev-vdW-DF2": 0.187, "PBEsol": 0.3, "HSE06": 0.167}, "adsorption energy": {"r²SCAN+rVV10": -2.708, "rev-vdW-DF2": -2.817, "PBEsol": -3.162, "HSE06+D3(BJ)": -2.653}}, "agreement_between_methods": ["The barrier for hopping spans 0.133 eV among these 4 methods, or 61% of their mean size.", "The adsorption energy spans 0.509 eV among these 4 methods, or 18% of their mean size.", "They agree on the sign of each energy that more than one of them gives."], "rates_per_second": {"about": "At 25, 100, 250 and 400 °C, for crossing one copy of that saddle from the site that its barrier counts from, by transition-state theory with no tunnelling or recrossing. Every method takes r²SCAN+rVV10's prefactors, which treat the adatom alone, on a held slab, as a quantum harmonic oscillator. The prefactors haven't been checked against measurements, and an error of 0.1 eV in a barrier changes a rate 49-fold at 25 °C and 5.6-fold at 400 °C.", "hopping, in the easiest direction": {"prefactor": "4.0e12, 4.0e12, 4.0e12, 4.0e12 (from vibrations of 4.7, 4.8 and 4.8 THz at the site, and 4.6 and 5.8 THz across the saddle)", "note": "The barrier is under 3 kT from 400 °C in HSE06. The motion is then no longer by separate hops, and the rate is only a scale.", "r²SCAN+rVV10": "7.6e8, 4.2e9, 3.0e10, 8.9e10", "rev-vdW-DF2": "2.8e9, 1.2e10, 6.3e10, 1.6e11", "PBEsol": "3.4e7, 3.5e8, 5.1e9, 2.2e10", "HSE06": "6.0e9, 2.2e10, 9.7e10, 2.2e11", "fastest_over_slowest": "1.8e2, 63, 19, 9.9"}}, "routes_in_r²SCAN+rVV10": {"barrier for hopping, in the easiest direction": "Routes of this height span the whole plane. On the corrected potential one of them has 2 moves, of 2.1 and 2.1 Å, and advances by (-1.8, 3.2) Å."}, "sites_and_saddles_in_r²SCAN+rVV10": {"lowest site": {"place": "the site above a chalcogen of the lower plane", "nearest_neighbours_A": "3 S at 2.53, 3 Zr at 3.74", "height_over_the_clean_slab's_outermost_atom_A": 1.48, "most_displaced_atom_of_the_slab": "Zr, by 0.14 Å", "adatom's_Bader_charge_e": 1.15, "adatom's_Hirshfeld_moment_muB": 0.0, "atoms_around_the_adatom_A": "Al 0.00 0.00 0.00; S 1.77 -1.02 -1.49; S 0.00 2.04 -1.49; S -1.77 -1.02 -1.49; Zr 1.86 1.08 -3.06; Zr -1.87 1.08 -3.06; Zr 0.00 -2.15 -3.06"}, "saddle of the hop": {"energy_over_the_lowest_site_eV": 0.22, "place": "1.0 Å from the site above Zr", "nearest_neighbours_A": "2 S at 2.52, 1 S at 3.49, 1 Zr at 3.58", "height_over_the_clean_slab's_outermost_atom_A": 1.73, "most_displaced_atom_of_the_slab": "Zr, by 0.26 Å", "adatom's_Bader_charge_e": 0.97, "adatom's_Hirshfeld_moment_muB": 0.0, "adatom's_rough_share_of_the_motion_along_the_path": 0.96, "atoms_around_the_adatom_A": "Al 0.00 0.00 0.00; S -0.95 1.49 -1.79; S 0.82 -1.57 -1.79; S 2.60 1.50 -1.78; Zr 0.86 0.50 -3.44; S -2.80 -1.62 -1.73"}, "other site 1": {"energy_over_the_lowest_site_eV": 0.096, "place": "the site above Zr", "nearest_neighbours_A": "2 S at 2.59, 1 S at 2.60, 1 Zr at 3.40", "height_over_the_clean_slab's_outermost_atom_A": 1.57, "most_displaced_atom_of_the_slab": "Zr, by 0.39 Å", "adatom's_Bader_charge_e": 1.02, "adatom's_Hirshfeld_moment_muB": 0.0, "atoms_around_the_adatom_A": "Al 0.00 0.00 0.00; S -1.73 1.00 -1.66; S 1.73 1.00 -1.66; S 0.00 -2.00 -1.65; Zr 0.00 0.00 -3.40; S 0.00 4.21 -1.56; S -3.65 -2.11 -1.56; S 3.65 -2.11 -1.56"}}, "clean_surface": {"band_edges_on_a_Γ_centred_3x3_mesh_from_the_vacuum_eV": {"r²SCAN+rVV10": [-6.8, -5.26], "HSE06+D3(BJ)": [-7.11, -5.08]}, "the_same_at_the_k_points_of_the_adatom's_runs,_which_can_miss_the_edges": {"r²SCAN+rVV10": [-6.8, -5.27], "HSE06+D3(BJ)": [-7.11, -5.08]}}, "free_atom": {"moment_muB": {"r²SCAN+rVV10": 1.0, "rev-vdW-DF2": 1.0, "PBEsol": 1.0, "HSE06+D3(BJ)": 1.0}}, "notes_on_the_results": {"doubts": ["In r²SCAN+rVV10 the lowest site, saddle of the hop and other site 1 have partly filled or nearly touching levels, so the energy and moment there may depend on the cell and the k-mesh, and no polaron was sought.", "For the lowest site and saddle of the hop, the program warned in HSE06+D3(BJ) of excitonic instability.", "For the saddle of the hop, the program warned in HSE06+D3(BJ) that the state's uneven filling of the k-points may be an artefact of exact exchange.", "In HSE06+D3(BJ) the lowest site and saddle of the hop have partly filled or nearly touching levels, so the energy and moment there may depend on the cell and the k-mesh, and no polaron was sought."]}, "run_times": ["r²SCAN+rVV10 scan of a sheet's lattice constant in the DFT code (3 atoms): 15 s on 8 vCPUs (AMD EPYC).", "r²SCAN+rVV10 relaxation of a clean slab (48 atoms): 91 s on 16 vCPUs (AMD EPYC).", "search for sites and paths on the learned potential PET-MAD-S v1.6.0 (49 atoms): 61 s on 8 vCPUs (AMD EPYC).", "r²SCAN+rVV10 single points that steer the search in the DFT code, 6 runs (49 atoms): 9 to 17 s each on one H100.", "search for sites and paths on the learned potential PET-OMat-S v1.0.0, corrected to the DFT points so far, 3 runs (49 atoms): 79 to 110 s each on 8 vCPUs (AMD EPYC, Intel Xeon).", "r²SCAN+rVV10 points that settle a minimum, and its search for lower states, in the DFT code, 2 runs (49 atoms): 23 to 40 s each on one H100.", "r²SCAN+rVV10 points that settle a saddle, and its search for lower states, in the DFT code (49 atoms): 29 s on one H100.", "r²SCAN+rVV10 single point of a clean slab, with the search for lower states, in the DFT code (48 atoms): 91 s on 16 vCPUs (AMD EPYC).", "r²SCAN+rVV10 states of a free atom in the DFT code (1 atoms): 222 s on 8 vCPUs (AMD EPYC).", "r²SCAN+rVV10 single point of a clean slab, for its band edges, in the DFT code (48 atoms): 8 s on one H200.", "r²SCAN+rVV10 single points for the adatom's vibrations in the DFT code, 2 runs (49 atoms): 15 to 19 s each on one H100.", "rev-vdW-DF2 scan of a sheet's lattice constant in the DFT code (3 atoms): 20 s on 8 vCPUs (AMD EPYC).", "rev-vdW-DF2 relaxation of a clean slab, 2 runs (48 atoms): 13 to 60 s each on 16 vCPUs (AMD EPYC).", "rev-vdW-DF2 single point of a clean slab, with the search for lower states, in the DFT code (48 atoms): 45 s on 16 vCPUs (AMD EPYC).", "rev-vdW-DF2 states of a free atom in the DFT code (1 atoms): 147 s on 8 vCPUs (AMD EPYC).", "rev-vdW-DF2 points that settle a minimum, and its search for lower states, in the DFT code, 2 runs (49 atoms): 23 to 26 s each on one H100.", "rev-vdW-DF2 points that settle a saddle, and its search for lower states, in the DFT code (49 atoms): 39 s on one H100.", "PBEsol scan of a sheet's lattice constant in the DFT code (3 atoms): 11 s on 8 vCPUs (AMD EPYC).", "PBEsol relaxation of a clean slab, 2 runs (48 atoms): 12 to 39 s each on 16 vCPUs (AMD EPYC).", "PBEsol single point of a clean slab, with the search for lower states, in the DFT code (48 atoms): 30 s on 16 vCPUs (AMD EPYC).", "PBEsol states of a free atom in the DFT code (1 atoms): 65 s on 8 vCPUs (AMD EPYC).", "PBEsol points that settle a minimum, and its search for lower states, in the DFT code, 2 runs (49 atoms): 21 to 35 s each on one H100.", "PBEsol points that settle a saddle, and its search for lower states, in the DFT code (49 atoms): 26 s on one H100.", "HSE06+D3(BJ) single point of a clean slab, with the search for lower states, in the DFT code (48 atoms): 27 s on one H200.", "HSE06+D3(BJ) states of a free atom in the DFT code (1 atoms): 56 s on 8 vCPUs (AMD EPYC).", "HSE06+D3(BJ) single point of a clean slab, for its band edges, in the DFT code (48 atoms): 14 s on one H200.", "HSE06+D3(BJ) single points, with the search for lower states, in the DFT code (49 atoms): 66 s on one H100."]}